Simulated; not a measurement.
{"formula": "La6As3P2S", "space_group": "C2/m", "property": "plasma frequency and Fermi velocity", "method": {"name": "r²SCAN+rVV10", "program": "The DFT code and BoltzTraP2 26.3.1", "known_error": "In our tests on 28 metals, its plasma frequencies missed the measured ones by 13% in the median and were mostly too high, most of all in the magnets Fe and FeSn, at 1.7 and 2.6 times the measured."}, "notes": ["BoltzTraP2 interpolated the bands from 3554 irreducible k-points. The sums over the Fermi surface are at 300 K, without spin–orbit coupling. The plasma frequency is Drude's, unscreened. All electrons are taken to have one mean free path λ, which isn't calculated. Correlations that make electrons heavier are left out."], "structure": {"cell": {"a": 18.732, "b": 4.305, "c": 8.6, "beta": 103.2}, "sites": [["La", "4i", 0.1669, 0, 0.5874], ["La", "4i", 0.1682, 0, 0.0804], ["La", "4i", 0.4987, 0, 0.2485], ["As", "2a", 0, 0, 0], ["As", "4i", 0.3344, 0, 0.6657], ["P", "4i", 0.3346, 0, 0.1689], ["S", "2c", 0, 0, 0.5]], "relaxed_in": "r²SCAN+rVV10", "starting_structure": "a calculated one from the Alexandria database"}, "values": {"plasma_frequency_eV": 2.85, "rms_fermi_velocity_1e5_m_per_s": 6.5, "resistivity_times_mean_free_path_1e-16_ohm_m2": 39.7, "lowest_plasma_frequency_eV": 2.73, "highest_plasma_frequency_eV": 2.93, "resistivity_times_mean_free_path_along_best_axis_1e-16_ohm_m2": 37.3, "resistivity_times_mean_free_path_along_worst_axis_1e-16_ohm_m2": 44.2}, "ground_state": {"method": "r²SCAN+rVV10", "program": "dft", "energy_above_hull_meV_per_atom": 7, "magnetic_order": "none"}, "notes_on_the_results": {"notes": ["The plasma frequency is 2.93 eV along b, 2.89 at 2° from the normal to the ab plane and 2.73 at 2° from a, with a root mean square of 2.85. On their own k-mesh, these sums have 0.21 states per eV and atom at the Fermi level.", "The resistivity times λ is 37.3 × 10⁻¹⁶ Ω m² along b, 38.3 at 2° from the normal to the ab plane and 44.2 at 2° from a, with a harmonic mean of 39.7."]}, "run_times": {"this_property": ["r²SCAN+rVV10 single point with band energies, 10 runs (12 atoms, 162 k-points): from 18 s (bands at 69 k-points) to 92 s (bands at 1,777 k-points) on 16 vCPUs (AMD EPYC), summing to 7.2 min.", "BoltzTraP2, band interpolation and Boltzmann transport, 4 runs (12 atoms, 3 bands): from 3 s (69 irreducible k-points) to 7 s (1,171 irreducible k-points) on 4 vCPUs (AMD EPYC), summing to 17 s.", "BoltzTraP2, band interpolation and Boltzmann transport (12 atoms, 3 bands, 3,554 irreducible k-points): 34 s on 32 vCPUs (AMD EPYC).", "Together these used 2.2 vCPU-hours."]}}